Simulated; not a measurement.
{"property": "binding of a point defect to a dislocation", "host": "InP", "host_structure": "zinc-blende", "dislocation": "30° Shockley partial", "burgers_vector": "1/6⟨112⟩, 2.41 Å long", "line": "⟨110⟩", "glide_plane": "{111}", "core": "In core", "form": "glide set, with its core atoms paired along the line", "defect": "interstitial Ni", "series": ["Interstitials at the 30° Shockley partial (In core) in InP, by defect", "Interstitial Ni at the dislocations of InP, by dislocation"], "definition": "The defect's energy in the perfect crystal less that at its best place found at the core, each over the same cell without it, so that a positive value means attraction. The defect is defined by the atoms added and removed, and may take any shape. The main value has the Fermi level 65% of the way up each method's own gap, which is about as near to the middle as the clean cores stay neutral in HSE06, and on each side the charge that HSE06 makes stable there, among those found. The cores' own bands keep their filling.", "cell": "A periodic cell of 576 atoms, 16.7 Å long along the line, has two straight dislocations of opposite sign, joined by a ribbon of intrinsic stacking fault. Each lies 20 Å from the nearest other, and the cell was strained to cancel its mean stress, except along the line. The two cores are chemically unlike, and can carry opposite charges, which shifts each one's electrostatic potential. One dislocation takes the defect.", "method": "Plane-wave PAW DFT in our DFT code, at 0 K, with no vibrations or spin–orbit coupling. Every run has a cutoff of 330 eV (the middle of its fade, and below the program's default for many elements) and Gaussian smearing of 0.01 eV. r²SCAN relaxed the structures, at its own lattice. The values in HSE06 and a dielectric-dependent r²SCAN hybrid (10.3% exact exchange, which is 1/ε∞ in r²SCAN) are single points on those. Each supercell's energy follows our DFT code's search for lower electronic states, magnetic ones included. The reference is a perfect supercell of 576 atoms with the same length along the line. Forces are under 0.02 eV/Å, at the k-point (¼, ¼, ¼). Charged cells have Kumagai and Oba's correction, with r²SCAN's static permittivity (a mean of 12.7), and the two cells are aligned by the potential at the atoms farthest from the cores. A charge counts only where our own test finds its carriers bound to the defect, and not spread through the cell or along a core. A carrier that only a hybrid's own relaxation would trap is missed.", "search": "At the core the learned potential PET-OMat made 96 relaxations, from unlike hollows and other places and from random leaps. At each charge of the main search another learned potential relaxed 76 starts. In 192 more in all, the interstitial had changed places with a near atom. DFT relaxed 35 structures: the lowest of those, and at other charges its own lowest and some with a bond opened, and some for their likeness to the crystal's best. The perfect crystal was searched likewise, with 9 in DFT. At the charge +1 HSE06 prefers a state at the core whose place or spin is like the crystal's, and which lies 0.18 eV above r²SCAN's best in r²SCAN, so every method takes that one.", "known_errors": "This kind of calculation missed its small check against measurements. In Si, r²SCAN binds neutral O 44% and neutral B 90% more strongly than measured, and neutral Au 53% more weakly, though measurements average over sites. A weaker check of sites, mostly against images of nitride alloys, passed with 9 of 10: in eight cases in GaN, AlN and diamond (four from one experiment) r²SCAN puts the solute on the observed side of the core, as its size alone would, and in GaN it picks the dislocation that gathers more Al, but not the one that gathers more Mg. Binding energies in other hosts, and the charge levels, are unchecked. In 15 repeats, a cell with 1.8 times the atoms changed r²SCAN's binding by 0.025 eV (3%) on average, and by up to 0.08 eV (20%) for a charged dopant in GaAs. In 5, a longer line changed it by 0.016 eV (1%) on average. In 29 random cases, two searches from different seeds, one twice as wide and neither with exchanges of atoms, gave main values within 0.05 eV in 25. For a vacancy and an interstitial in SiC they differed by 0.6 and 0.7 eV (19 and 66%). In 6 cases the energy at some charge differed by over 0.1 eV, so the other charges and the levels are less sure. On 67 bindings in 14 semiconductors, r²SCAN in VASP differed by 0.024 eV (2%) on average, and at most by 0.18 eV (43%), for Cu in InP. That leaves out five in which VASP ended in another spin state, and those in which it gave no value. In 58 tests of r²SCAN, PBEsol and RPBE on small cells, these settings gave forces within 0.5% of those at 600 eV with the default cores.", "doubts": ["A charged defect's binding here includes the electrostatic potential of a charged line, which depends on the distance to the other core, and in a real crystal on its screening.", "Some of these results are doubtful; see the notes after them."], "charge": {"at_the_core": 1, "in_the_perfect_crystal": 1}, "binding_energy_eV": {"r²SCAN": 0.42, "HSE06": 0.41, "dielectric-dependent r²SCAN hybrid": 0.42}, "agreement": "All find attraction. They span 0.01 eV, or 2% of their mean size.", "by_charge": {"+3": {"r²SCAN at the core": "3 P + 2 In at 2.24–2.70 Å, 1.0 μB, but not stable while the clean core is neutral, so the core itself may hold these carriers", "r²SCAN in the perfect crystal": "not calculated"}, "+2": {"r²SCAN at the core": "2 P + 2 In at 2.16–2.66 Å, 0.0 μB", "r²SCAN in the perfect crystal": "4 P at 2.39–2.48 Å, 2.0 μB, and metastable, as freeing carriers to a band gains 0.22 eV"}, "+1": {"r²SCAN at the core": "3 P + 2 In at 2.25–2.68 Å, 1.0 μB", "r²SCAN in the perfect crystal": "3 P + 3 In at 2.27–2.75 Å, 1.0 μB", "binding_eV": {"r²SCAN": 0.42, "HSE06": 0.41}}, "0": {"r²SCAN at the core": "3 P + 3 In at 2.29–2.73 Å, 0.0 μB", "r²SCAN in the perfect crystal": "3 P + 3 In at 2.34–2.64 Å, 0.0 μB", "binding_eV": {"r²SCAN": 0.35, "HSE06": 0.33}}, "−2": {"r²SCAN at the core": "leaves electrons in a band", "r²SCAN in the perfect crystal": "not calculated"}}, "charge_levels": {"about": "Transitions between the charges that count, in eV above the perfect crystal's valence edge, so with no shallow, hydrogen-like ones. HSE06 has only the charges that r²SCAN makes stable, or nearly so, in or near its gap, at the core or in the crystal. The core's are given only within the window in which the clean core stays neutral, as judged by the clean array's bands and by opening a bond to trap two carriers.", "r²SCAN": {"crystal's_gap": 1.03, "in_the_perfect_crystal": {"+1/0": 0.49}, "window": [0.56, 1.01], "at_the_core": {"+2/0": 0.79}, "binding_eV_with_the_Fermi_level_at_the_window's_ends": [0.81, 0.35]}, "HSE06": {"crystal's_gap": 1.36, "in_the_perfect_crystal": {"+1/0": 1.09}, "window": [0.83, 1.33], "at_the_core": {"+2/+1": 0.86, "+1/0": 1.18}, "binding_eV_with_the_Fermi_level_at_the_window's_ends": [0.45, 0.33]}}, "by_place": {"about": "r²SCAN's binding at each unlike place that it relaxed, with the charge 0 there and in the perfect crystal.", "columns": ["x from the core's middle (Å)", "y", "the clean site's volume (% over the crystal's)", "nearest atoms", "binding (eV)"], "rows": [[0.1, -1.4, 3.8, "3 P + 3 In at 2.29–2.73 Å", 0.35], [3.1, -1.8, 2.2, "2 P + 2 In at 2.12–2.60 Å", 0.33], [-1.2, 1.7, 1.2, "2 P + 1 In at 2.15–2.52 Å", 0.27], [-0.1, -3.8, 3.3, "2 P + 1 In at 2.16–2.40 Å", 0.25], [-3.9, -1.6, 0.0, "3 P + 3 In at 2.19–2.67 Å", 0.24], [1.2, -3.7, 2.5, "2 P + 1 In at 2.12–2.38 Å", 0.23], [1.6, -0.4, 2.8, "2 P + 3 In at 2.19–2.55 Å", 0.15], [1.3, 3.3, -1.2, "3 P + 3 In at 2.28–2.72 Å", 0.09], [-1.0, 1.5, 1.2, "2 P + 2 In at 2.18–2.50 Å", -0.18]]}, "structures_in_r²SCAN": {"about": "Of the main states. Atoms are given in Å from the guest, with z along the line, and at the core y normal to {111}. The crystal's nearest neighbours are 2.56 Å apart. An interstitial's clean site is the six nearest atoms of the clean cell. A Löwdin charge depends on its basis, and suits only a comparison of the two places.", "clean_core": {"period_ang": 8.35, "in_8.35_ang_of_line": {"rings_of_3_4_5_or_7_atoms": {"5": 3}, "atoms_without_their_four_usual_neighbours": {"In bonded to 1 In and 3 P": 2}}, "shortest_and_longest_bonds_ang": {"In–P": [2.51, 2.65], "In–In": [2.8, 2.8]}, "least_and_greatest_bond_angle_deg": [89, 128]}, "at_the_core": {"ang_from_the_core's_middle": 2.5, "side": "the extra half-plane's (compressed)", "clean_site's_Voronoi_volume_percent_over_the_crystal's": 1.2, "electron's_potential_energy_at_the_clean_site_over_the_far_atoms'_eV": 0.29, "nearest_atoms": "3 P + 2 In at 2.25–2.68 Å", "host_atoms_that_moved_over_0.3_bonds": 0, "Lowdin_charge_e": 0.64, "moment_added_to_the_cell_muB": 1.0, "guest's_Hirshfeld_moment_muB": 0.62, "charge_correction_eV": 0.06, "atoms": ["Ni 0.00 0.00 0.00", "P -0.32 -2.10 -0.76", "P 1.64 1.28 -1.01", "P -1.74 1.22 1.15", "In -1.69 -1.40 1.46", "In 0.59 2.31 1.22", "In 1.85 -1.19 -1.88", "In -1.71 -1.33 -2.82", "P -1.81 1.24 -2.97", "In -3.00 2.10 -0.90", "In 0.53 2.24 -3.09", "P 1.74 1.39 3.22", "P -0.52 -2.25 3.51", "In 1.71 -1.09 3.81"]}, "in_the_perfect_crystal": {"nearest_atoms": "3 P + 3 In at 2.27–2.75 Å", "host_atoms_that_moved_over_0.3_bonds": 0, "Lowdin_charge_e": 0.66, "moment_added_to_the_cell_muB": 1.0, "guest's_Hirshfeld_moment_muB": 0.64, "charge_correction_eV": 0.05, "atoms": ["Ni 0.00 0.00 0.00", "P -1.53 1.09 -1.27", "P 1.97 1.09 0.73", "P -0.37 -2.22 0.74", "In -1.61 -1.58 -1.46", "In 0.95 2.05 -1.47", "In 2.16 -1.54 0.71", "P -1.59 1.12 2.86", "In -2.80 1.98 0.78", "In 0.82 1.98 2.86", "In -1.60 -1.43 2.86", "P -0.34 -2.34 -3.50", "P 2.09 1.11 -3.51", "P 3.30 -2.33 -1.40", "In 2.06 -1.45 -3.46"]}}, "notes_on_the_results": {"doubts": ["The main values are for the charge and the state that HSE06 prefers at the core. At that charge r²SCAN's own best binds by 0.18 eV more, and it may prefer another charge, so the methods agree more than they otherwise would.", "Our DFT code warned of changed_orbitals in r²SCAN."]}, "run_times": ["r²SCAN relaxation of the host alone in the dipole's cell, with a search for lower electronic states, in our DFT code (576 atoms): 53 s on one H100.", "a search of a defect's sites and shapes, with the learned potential PET-OMat, 2 runs (576 atoms): 179 to 233 s each on 16 vCPUs (Intel Xeon).", "r²SCAN relaxation of the defect in the dipole's cell, with a search for lower electronic states, in our DFT code, 35 runs (577 atoms): 78 to 233 s each on one H100.", "relaxations with a learned potential, and not DFT, 15 runs (577 atoms): 6 to 24 s each on one shared H100.", "r²SCAN relaxation of the host after the guest has left, in the dipole's cell, with a search for lower electronic states, in our DFT code, 5 runs (576 atoms): 52 to 72 s each on one H100.", "HSE06 single point of the defect in the dipole's cell, with a search for lower electronic states, in our DFT code, 6 runs (577 atoms): 171 to 555 s each on one H100.", "HSE06 single point of the host alone in the dipole's cell, with a search for lower electronic states, in our DFT code (576 atoms): 116 s on one H100.", "r²SCAN relaxation of carriers that the clean core traps, in the dipole's cell, with a search for lower electronic states, in our DFT code, 2 runs (576 atoms): 49 to 128 s each on one H200.", "HSE06 single point of carriers that the clean core traps, in the dipole's cell, with a search for lower electronic states, in our DFT code (576 atoms): 108 s on one H200.", "dielectric-dependent r²SCAN hybrid single point of the defect in the dipole's cell, with a search for lower electronic states, in our DFT code, 2 runs (577 atoms): 324 to 465 s each on one H100.", "dielectric-dependent r²SCAN hybrid single point of the host alone in the dipole's cell, with a search for lower electronic states, in our DFT code (576 atoms): 146 s on one H200.", "r²SCAN relaxation of the host alone in the perfect supercell, with a search for lower electronic states, in our DFT code (576 atoms): 46 s on one H100.", "r²SCAN relaxation of the defect in the perfect supercell, with a search for lower electronic states, in our DFT code, 9 runs (577 atoms): 73 to 210 s each on one H100.", "HSE06 single point of the defect in the perfect supercell, with a search for lower electronic states, in our DFT code, 3 runs (577 atoms): 167 to 693 s each on one H100.", "HSE06 single point of the host alone in the perfect supercell, with a search for lower electronic states, in our DFT code (576 atoms): 111 s on one H200.", "dielectric-dependent r²SCAN hybrid single point of the defect in the perfect supercell, with a search for lower electronic states, in our DFT code (577 atoms): 520 s on one H100.", "dielectric-dependent r²SCAN hybrid single point of the host alone in the perfect supercell, with a search for lower electronic states, in our DFT code (576 atoms): 148 s on one H200."]}